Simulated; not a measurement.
{"formula": "Ba2Pt3AgIn4", "space_group": "P-4m2", "property": "electric field gradients and quadrupole couplings", "method": {"name": "r²SCAN", "program": "our DFT code", "known_error": "These runs use's own PAW data, which differ from the ground state's."}, "notes": ["The gradients are for atoms at rest. Vzz is the tensor's principal value of largest size. A coupling is the size of eQVzz/h, for the isotope's tabulated quadrupole moment Q (Stone, IAEA, INDC(NDS)-0833, 2021). A site's number counts its element's sites in the structure's order.", "Spin–orbit coupling is left out, which can move the gradients at and beside Pt and In. In our tests it moved some heavy elements' by next to nothing, and Bi's in Bi₂Se₃ by over half."], "caution": "Some of these results are doubtful; see the notes after them.", "values": {"sites": {"Ba": {"Vzz_1e21_V_per_m2": -1.71, "asymmetry": 0.35, "isotope": "137Ba", "quadrupole_coupling_size_MHz": 9.74, "highest_NQR_line_MHz": 4.97}, "Pt1": {"Vzz_1e21_V_per_m2": 19.1, "asymmetry": 0.0, "Vzz_axis": "along c"}, "Pt2": {"Vzz_1e21_V_per_m2": -5.98, "asymmetry": 0.01, "Vzz_axis": "along c (towards a neighbouring In)"}, "Ag": {"Vzz_1e21_V_per_m2": 9.7, "asymmetry": 0.0}, "In1": {"Vzz_1e21_V_per_m2": 5.08, "asymmetry": 0.0, "isotope": "115In", "quadrupole_coupling_size_MHz": 94.8, "highest_NQR_line_MHz": 15.8}, "In2": {"Vzz_1e21_V_per_m2": 4.51, "asymmetry": 0.0, "isotope": "115In", "quadrupole_coupling_size_MHz": 84.2, "highest_NQR_line_MHz": 14.0}, "In3": {"Vzz_1e21_V_per_m2": 6.58, "asymmetry": 0.91, "isotope": "115In", "quadrupole_coupling_size_MHz": 123, "highest_NQR_line_MHz": 19.0}}}, "structure": {"cell": {"a": 4.863, "c": 10.578}, "sites": [["Ba", "2g", 0, 0.5, 0.2423], ["Pt", "1a", 0, 0, 0], ["Pt", "2g", 0, 0.5, 0.623], ["Ag", "1b", 0.5, 0.5, 0], ["In", "1c", 0.5, 0.5, 0.5], ["In", "1d", 0, 0, 0.5], ["In", "2g", 0, 0.5, 0.8774]], "relaxed_in": "r²SCAN", "starting_structure": "a calculated one from the Alexandria database"}, "ground_state": {"method": "r²SCAN", "program": "our DFT code", "energy_above_hull_meV_per_atom": 19, "magnetic_order": "none"}, "repeats": [{"of": "a calculation of field gradients", "report": ["Electric field gradients at Pt, by VASP in r²SCAN, for the crystal at rest. Vzz is the tensor's principal value of largest size, in 10²¹ V/m², and η its asymmetry. Every atom is held where it was in our DFT code's calculation of the field gradients.", "Pt1: Vzz = +23.0 along c and η = 0.", "Pt2: Vzz = −6.66 along c (towards a neighbouring In) and η = 0.04.", "Of these sites Pt1 counts, since its gradient is the largest.", "Vzz at other sites: Ba −1.62, Ag +9.32, In1 +4.00, In2 +3.49, In3 −5.10 (with η = 0.95, so of unsure sign).", "Spin–orbit coupling is left out, which can move the gradients at and beside Pt and In.", "The number of sites follows from the structure, which the repeat holds, so it isn't checked.", "In our repeats of about 150 crystals, VASP's gradients of over 10²¹ V/m² at Os to Hg differed in size from those of our DFT code by a median 19%, and were the larger four times in five."]}], "notes_on_the_results": {"notes": ["By Löwdin's projections in our DFT code, Pt1's d orbitals hold 9.18 electrons, and dxy + dx²−y² − (dxz + dyz)/2 − dz² is −0.05, with z along the axis of Vzz; Pt2's d orbitals hold 9.14 electrons, and dxy + dx²−y² − (dxz + dyz)/2 − dz² is −0.02, with z along the axis of Vzz. These counts move charge from anions to cations, so they compare only between sites with like neighbours, and to about 0.03 electron. A positive imbalance makes Vzz more positive, but uneven p orbitals, which aren't counted, often outweigh it.", "The gradient at Pt1 and Pt2 is what is left of large parts that cancel.", "At Ba, Ag, In1, In2 and In3, a coarser mesh of k-points may change the gradient by up to a quarter, or by 0.04 × 10²¹ V/m² where it is small.", "We haven't compared a gradient at Pt1 and Pt2 with measurement, so the known error doesn't cover it.", "Where the asymmetry is near 1, Vzz's sign and axis say little."]}, "run_times": {"this_property": ["Our DFT code, r²SCAN single point with electric field gradients (10 atoms, 1,568 k-points): 89 s on 4 vCPUs (Intel Xeon).", "Our DFT code, r²SCAN single point with electric field gradients on a coarser k-mesh as a check (10 atoms, 726 k-points): 82 s on 4 vCPUs (Intel Xeon).", "Our DFT code, r²SCAN single point (10 atoms, 384 k-points): 42 s on 4 vCPUs (AMD EPYC).", "Together these used 14 vCPU-minutes."]}}